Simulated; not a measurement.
{"material": "amorphous Si₂₅Se₆₀Te₁₅", "nominal_atomic_percent": {"Se": 60.0, "Si": 25.0, "Te": 15.0}, "how_its_cells_were_made": "A learned potential (a NEP) cooled 6 melts of about 100 atoms (starting temperature 1200 K) at 0.7 K/ps, under 0.3 GPa, and another, PET-MAD, annealed them. VASP, in r²SCAN+rVV10 without spin, then relaxed each glass's atoms and volume at 0 K. The melts were cooled under a load, which was chosen to bring six trial glasses near their measured densities. So fast a quench leaves more disorder than a real glass has, and the composition may really crystallise or unmix.", "cell": "Number 4 of 6. One cell's values scatter about the glass's.", "atoms_in_the_cell": {"Se": 60, "Si": 25, "Te": 15}, "structure": {"method": "A learned potential's quench, last relaxed in r²SCAN+rVV10 by our DFT code.", "cubic_cell_side_angstrom": 14.624, "positions_angstrom": {"Se": [[10.86, 6.96, 0.34], [5.87, 3.05, 3.35], [8.97, 2.32, 0.17], [5.71, 1.91, 13.48], [8.28, 5.62, 12.67], [1.23, 5.17, 1.77], [4.14, 12.77, 7.64], [8.77, 10.69, 1.98], [1.22, 10.52, 6.71], [2.83, 2.49, 11.3], [13.18, 12.73, 4.88], [7.6, 3.42, 6.8], [6.54, 10.29, 2.58], [4.18, 13.28, 11.84], [11.58, 4.12, 12.47], [8.82, 12.99, 1.31], [14.52, 3.12, 13.33], [4.4, 10.02, 5.14], [0.12, 5.17, 10.29], [12.45, 2.93, 1.23], [3.92, 9.44, 9.08], [4.37, 1.37, 6.39], [0.73, 14.36, 12.82], [13.02, 11.76, 11.98], [4.88, 9.82, 13.38], [9.61, 10.88, 13.41], [6.08, 13.45, 4.32], [2.09, 7.32, 13.41], [10.1, 5.64, 5.34], [9.58, 11.99, 5.49], [9.92, 4.87, 9.22], [11.43, 7.6, 11.36], [0.38, 14.51, 7.2], [5.06, 13.13, 0.58], [0.17, 9.09, 9.93], [8.29, 8.99, 12.87], [7.8, 13.89, 12.61], [6.0, 4.36, 9.87], [0.34, 1.28, 3.75], [1.41, 12.34, 9.93], [8.17, 8.19, 9.58], [2.35, 12.9, 4.16], [11.01, 3.85, 2.87], [8.68, 2.21, 10.93], [1.66, 3.17, 7.92], [7.75, 10.77, 6.35], [13.77, 1.55, 10.06], [4.47, 4.92, 6.47], [2.85, 1.65, 0.54], [6.11, 6.83, 3.86], [4.76, 5.37, 0.67], [3.02, 8.55, 1.93], [11.63, 7.91, 7.87], [0.9, 6.84, 6.92], [1.81, 11.24, 14.21], [7.46, 14.23, 7.83], [8.86, 0.92, 4.53], [11.69, 0.48, 13.08], [12.83, 4.18, 7.17], [12.57, 11.48, 8.26]], "Si": [[5.65, 3.13, 5.64], [14.03, 11.26, 10.02], [5.65, 14.25, 13.31], [9.82, 7.33, 12.95], [3.03, 11.66, 5.95], [9.18, 14.11, 6.32], [13.03, 13.38, 7.05], [0.49, 13.99, 4.97], [1.83, 10.3, 8.92], [7.9, 1.51, 12.94], [3.95, 11.89, 13.64], [1.75, 1.78, 13.22], [13.7, 1.23, 12.32], [5.61, 14.09, 6.46], [2.76, 6.55, 0.85], [6.3, 11.19, 4.65], [4.92, 5.11, 2.94], [0.2, 4.93, 7.99], [2.91, 9.24, 14.39], [0.94, 3.02, 10.09], [12.02, 6.18, 6.41], [10.2, 7.12, 9.49], [11.12, 2.5, 14.05], [9.59, 4.24, 11.39], [6.4, 5.13, 7.77]], "Te": [[11.11, 2.24, 4.84], [0.7, 0.25, 1.41], [13.14, 10.19, 2.18], [2.95, 7.09, 9.66], [8.17, 6.87, 2.25], [13.85, 7.12, 4.96], [13.1, 8.27, 0.29], [10.83, 13.84, 2.53], [2.58, 5.36, 3.96], [12.76, 12.66, 0.91], [7.23, 7.45, 7.33], [4.96, 6.25, 11.24], [10.56, 11.74, 11.23], [9.8, 7.92, 4.12], [11.13, 0.38, 7.68]]}}, "density": {"method": "The volume that VASP's r²SCAN+rVV10 gave after the learned potential's quench.", "known_error": "It was about 4% under the measured density in 32 chalcogenide glasses and films.", "g_per_cm3": 3.9}, "thermal_conductivity": {"method": "Calculated by the harmonic theory of Allen and Feldman, in r²SCAN+rVV10 without spin, by our plane-wave PAW DFT code. That relaxed the cell's atoms again at its volume, to 0.003 eV/Å, and found its force constants by perturbation theory, at 300 eV and Γ. They were interpolated to 4×4×4 wavevectors, with the long-ranged forces of the Born charges. A mode's diffusivity sums its couplings to the others by the heat flux, and we gave that sum's delta function a Gaussian's standard deviation of 0.43 meV, which is four spacings of the lower half of the modes. The modes have Bose–Einstein statistics, and the structure is frozen at every temperature. Anharmonicity, the long free paths of sound waves, any electrons' heat and a film's interfaces are left out.", "known_error": "It usually reads low, and it failed its check on changes. For about 35 chalcogenide glasses and films at room temperature, it gave a median of about 0.75 of the measured value, and 0.6 to 1.15 for eight in ten. Most bulk selenides read about 0.7, as did Ge₂Sb₂Te₅, the best-measured film, while one laboratory's films and two Te-rich glasses mostly read high. It followed the changes among bulk Ge–Ga–Se glasses, but among like tellurides it did worse than assuming none. Other temperatures are unchecked, and many such glasses soften or crystallise below 600 K.", "at_300_k_w_per_m_k": 0.137, "along_x_y_and_z_at_300_k_w_per_m_k": [0.138, 0.15, 0.123], "by_temperature_w_per_m_k": {"100 K": 0.116, "150 K": 0.125, "200 K": 0.131, "250 K": 0.135, "300 K": 0.137, "400 K": 0.139, "500 K": 0.141, "600 K": 0.141}}, "dielectric_response": {"method": "Perturbation theory in r²SCAN+rVV10 by our DFT code, on one shifted k-point, with the ions' part from the harmonic modes at Γ. One soft mode can dominate that part in a cell.", "known_error": "These weren't checked against measurements, and defect levels in a quenched cell's gap can inflate them. In 99 chalcogenide cells the electronic constant was a median 6% above that of a method in VASP, and the static one 9%.", "electronic_dielectric_constant": 5.95, "static_dielectric_constant": 7.92, "mean_born_charges_e": {"Se": -1.07, "Si": 2.34, "Te": 0.4}}, "run_times": ["r²SCAN+rVV10 relaxation, perturbation theory with a field and Allen–Feldman sums in our DFT code (100 atoms): 1,003 s on 16 vCPUs (AMD EPYC)."]}